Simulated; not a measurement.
{"step": "Si2H6* → SiH3SiH2* + H*", "covered_by": "Br*, 8 in the cell, or 6.4 a nm²", "face": "tetragonal WSi₂(112)", "about": "Part of a network of reactions for the thermal atomic layer deposition of WSi2 on itself. The slab was cut from the crystal at rev-vdW-DF2's lattice (a = 3.226, c = 7.858 Å), and is 8.4 Å thick, with its lowest 57% of atoms held and Si outermost. In rev-vdW-DF2 it had the lowest surface energy of 19 endings of 9 low-index faces that aren't polar, each in its smallest cell, at chemical potentials midway between those of the film's equilibria with its two neighbouring solids. In rev-vdW-DF2's tests of this slab with Cl, CO and an adatom, a finer k-mesh than the energies' moved an energy of adsorption by up to 0.005 eV (0.3%), a wider cell (where the site was the same) by 0.04 eV (2.4%), and more held layers by 0.09 eV (5.5%), where the percentages are of those energies' mean size. Its outer atoms shift off their symmetric places, in patterns that lie within 0.02 eV a cell of one another. The film is taken to be this form of the crystal, though it may grow in another, or be amorphous.", "method": "Plane-wave PAW DFT in our DFT code. rev-vdW-DF2 made the structures and vibrations, from starts that learned potentials proposed, and r²SCAN+rVV10, optB88-vdW and RPBE are single points on those structures. optB88-vdW is close kin to rev-vdW-DF2, so their agreement shows little. RPBE has no dispersion, so it binds large fragments too weakly, to the slab and to each other. A star marks what is adsorbed. Energies are electronic, with no zero-point energy unless they say so. PET-MAD ran with D3 dispersion. The slab is W24Si60, with its lowest 48 atoms held, in a cell of 1.24 nm² by 27.5 Å, with a dipole correction. Its k-mesh is 2×2 shifted for structures and 3×3 for energies, which are extrapolated from a Gaussian smearing of 0.2 eV. Each energy had a search for lower electronic states. rev-vdW-DF2's also tested for a magnet, and the other methods have spin only where it found one. In a bond or a structure the slab's atoms are marked (s) and the layer's (l), and z is from the slab's highest atom under the layer alone. Atoms count as bonded within 1.22 times the sum of their covalent radii plus 0.1 Å, and hollows of different stacking aren't told apart. Wavenumbers are with the slab held still, so by the reduced mass the stretch of a bond to one of its atoms is too low, by up to about half where that atom is much the lighter. The layer is held still too, so the stretch of a heavy atom's bond to one of its light atoms can be several times too low. The layer's copies are spectators, and whatever the equation names is added to them. Every structure has that same count, which stay whole on the slab but are arranged anew, and its energy is taken against the layer alone, as its own search arranged it, which needn't be the lowest way. What is added can squeeze the spectators into the rest of a small cell, which can cost more than on a wide face at this coverage. Only a metal atom that is added, bare or in a complex, may bond to spectators, and not if one of its ligands is their like. Any other bond to one counts as another species, and so as another step. Whether such a layer would form, or last at a process's temperature, isn't tested here. Each reactant and product is at its lowest found, in a cell of its own with the whole layer. But Si2H6* was sought by landing the free molecule, so a lower form may lie behind a barrier. A path may pass through such a form, and the values still count from the given one.", "the_layer_alone_in_rev-vdW-DF2": {"copies_by_their_bonds": {"Br to 1 Si": 6, "Br to 1 Si and 1 W": 2}, "it_rebuilds_the_face": "It moves atoms of the slab by up to about 0.9 Å."}, "search": "The learned potential PET-MAD began 18 scans and 40 guesses with the bonds half made, tried tops in 112 further arrangements of the spectators, and refined the lowest. DFT tried 2 of its lowest paths, and a lower one may exist. Moves between sites, of the spectators too, are taken to be faster than the step.", "known_errors": ["Against 15 barriers of small molecules on Ru, Rh, Ir and NiAl, derived from measurements (three are those of functionals that match molecular beams, one of them RPBE), the mean absolute error was 0.41 eV (46% of the mean size) in rev-vdW-DF2, 0.50 (55%) in r²SCAN+rVV10, 0.35 (39%) in optB88-vdW and 0.16 (18%) in RPBE. On average rev-vdW-DF2 put the 7 from the gas 0.56 eV (77%) too low, the 5 splittings on the surface 0.29 eV (31%) too low and the 3 recombinations 0.28 eV (22%) too high. In rev-vdW-DF2, 29 differences between them of over 0.2 eV (0.87 on average) were 58% off, and 86% had the right sign. So rev-vdW-DF2 missed our pass mark (0.2 eV and 25%, with differences under 50% off and 85% right in sign). RPBE met it. Trends between faces are barely tested. No measured case had a halogen, a precursor or a large ligand, or was on Mo or a silicide.", "That check is of clean faces. Among spectators only two values were checked, water's binding among O on Ru and CO's barrier to burning among O on Rh (with 0.44 of a layer, against the measured 0.5), and the mean absolute error was 0.18 eV (20% of the mean size) in rev-vdW-DF2, 0.33 (37%) in r²SCAN+rVV10, 0.18 (21%) in optB88-vdW and 0.27 (30%) in RPBE. These are too few for a pass.", "A lower arrangement may exist. A fragment that is no step's reactant has seldom had such a start.", "Of 161 random states and tops on covered faces, a search twice as long from another seed found one lower by over 0.1 eV for 29 (18%), by 1.12 eV at most, and only a higher one for 25. It found one for 1 of the 2 that had none.", "In 14 random cases with no spin in the narrower cells, VASP's r²SCAN+rVV10 gave the saddles' heights over their two ends within 0.008 eV of this program's on average (1.0% of their mean size), and 0.04 eV at worst."], "outcome": "The top is a saddle that was converged on DFT's forces, with a negative curvature along its mode. DFT relaxations from its two sides gave the structures before and after it. Those could stop at 0.05 eV/Å, so either may be a shelf and no true minimum. The saddle's mode hardly changes the reacting Si–H distance, so it's mainly another motion, such as a turn, a slide or an approach to the slab.", "top_above_the_reactants_eV": {"covered": {"rev-vdW-DF2": 1.05, "r²SCAN+rVV10": 1.0, "optB88-vdW": 1.16, "RPBE": 1.77, "range": "0.77 eV, 62% of their mean size (0.16 eV without RPBE)"}, "clean": {"rev-vdW-DF2": 0.28, "r²SCAN+rVV10": 0.3, "optB88-vdW": 0.38, "RPBE": 0.4}}, "top_above_the_free_molecule_eV": {"covered": {"rev-vdW-DF2": 0.71, "r²SCAN+rVV10": 0.65, "optB88-vdW": 0.7, "RPBE": 2.09, "range": "1.44 eV, 139% of their mean size (0.06 eV without RPBE)", "signs": "agree"}, "clean": {"rev-vdW-DF2": -0.11, "r²SCAN+rVV10": -0.08, "optB88-vdW": -0.09, "RPBE": 0.61}}, "top_above_the_products_eV": {"covered": {"rev-vdW-DF2": 1.25, "r²SCAN+rVV10": 1.31, "optB88-vdW": 1.18, "RPBE": 1.23, "range": "0.13 eV, 10% of their mean size (0.13 eV without RPBE)"}, "clean": {"rev-vdW-DF2": 1.53, "r²SCAN+rVV10": 1.74, "optB88-vdW": 1.6, "RPBE": 1.66}}, "reaction_energy_eV": {"covered": {"rev-vdW-DF2": -0.2, "r²SCAN+rVV10": -0.31, "optB88-vdW": -0.02, "RPBE": 0.55, "range": "0.86 eV, 319% of their mean size (0.29 eV without RPBE)", "signs": "differ, but only by RPBE's"}, "clean": {"rev-vdW-DF2": -1.25, "r²SCAN+rVV10": -1.44, "optB88-vdW": -1.22, "RPBE": -1.25}}, "rise_of_the_top_from_the_clean_face_eV": {"rev-vdW-DF2": 0.82, "r²SCAN+rVV10": 0.73, "optB88-vdW": 0.78, "RPBE": 1.49, "range": "0.76 eV, 80% of their mean size (0.09 eV without RPBE)", "signs": "agree"}, "rates": {"about": "By transition-state theory, at kT/h over the highest in free energy of the top and the two sides, with no tunnelling, diffusion or count of equivalent paths. Where two fragments meet, a constant is per site, and is to be multiplied by both coverages. The adsorbate's atoms vibrate harmonically on a rigid slab, with imaginary modes and those under 50 cm⁻¹ raised to that, which understates the entropy of what is loosely bound. They leave out the layer's own vibrations and the entropy of its arrangements.", "°C": [200, 300, 400], "forward": {"rev-vdW-DF2_zero_point_change_to_the_top_eV": -0.02, "rev-vdW-DF2_prefactor_over_the_top_at_300_°C_per_s": "3.3e+11", "log10_rate_constant_per_s": {"rev-vdW-DF2": [0.6, 2.5, 3.8], "r²SCAN+rVV10": [1.1, 2.9, 4.2], "optB88-vdW": [-0.6, 1.5, 2.9], "RPBE": [-7.1, -3.9, -1.6], "range": [8.2, 6.8, 5.8], "range_without_RPBE": [1.7, 1.4, 1.3]}}, "backward": {"rev-vdW-DF2_zero_point_change_to_the_top_eV": 0.01, "rev-vdW-DF2_prefactor_over_the_top_at_300_°C_per_s": "2.3e+13", "log10_rate_constant_per_s": {"rev-vdW-DF2": [-0.1, 2.2, 3.9], "r²SCAN+rVV10": [-0.8, 1.7, 3.5], "optB88-vdW": [0.6, 2.8, 4.4], "RPBE": [0.1, 2.4, 4.1], "range": [1.4, 1.1, 0.9], "range_without_RPBE": [1.4, 1.1, 0.9]}}, "from_the_gas": {"about": "Of an ideal gas that is trapped at every collision, and then either leaves or takes this step, on 15 sites a nm². It assumes a free way to where the path begins, which may be a ready hole in the layer, so the real chance may be orders of magnitude lower.", "collisions_per_site_and_s_at_10_Pa": [10000.0, 9300.0, 8600.0], "log10_chance_per_collision_if_the_way_in_is_free": {"rev-vdW-DF2": [-11.9, -10.4, -9.4], "r²SCAN+rVV10": [-11.2, -9.9, -8.9], "optB88-vdW": [-11.8, -10.3, -9.3], "RPBE": [-26.6, -22.6, -19.7], "range": [15.4, 12.7, 10.8], "range_without_RPBE": [0.7, 0.5, 0.5]}}}, "in_rev-vdW-DF2": {"apart": {"Si2H6*": "it lies clear of the slab", "H*": "H to 1 W", "SiH3SiH2*": "Si to 1 Si and 1 W; H to 1 Si"}, "along_the_path": {"before": {"eV_against_the_top_on_the_structures_mesh": -1.02, "parting_Si5–H7_Å": 1.49, "bonded": "it lies clear of the slab"}, "top": {"eV_against_the_top_on_the_structures_mesh": 0.0, "parting_Si5–H7_Å": 1.58, "bonded": "H to 1 W"}, "after": {"eV_against_the_top_on_the_structures_mesh": -0.33, "parting_Si5–H7_Å": 2.63, "bonded": "Si to 1 Si and 1 W; H to 1 Si; H to 1 Si and 1 W"}}, "at_the_top": {"bonds_to_the_slab_Å": {"H7–W(s)": [2.12]}, "own_bonds_Å": {"Si1–H2": 1.49, "Si1–H3": 1.5, "Si1–H4": 1.49, "Si1–Si5": 2.35, "Si5–H6": 1.5, "Si5–H7": 1.58, "Si5–H8": 1.49}, "bader_charge_e": 0.04, "bader_charges_e": {"Si1": 2.06, "H2": -0.64, "H3": -0.64, "H4": -0.63, "Si5": 1.76, "H6": -0.64, "H7": -0.6, "H8": -0.63}, "work_function_eV": {"the_layer_alone": 5.37, "with_it": 4.87}, "wavenumbers_cm-1": "42 52 61 121 139 165 397 415 449 479 585 661 731 818 844 902 912 918 1548 2139 2143 2161 2171 2192", "to_the_nearest_spectators_Å": ["H6–Br(l) 2.88", "H4–Br(l) 3.11", "H8–Br(l) 3.18"], "structure_Å": "Si1 0.00 0.00 3.86; H2 -0.72 -0.82 4.88; H3 0.62 1.19 4.52; H4 1.07 -0.81 3.20; Si5 -1.49 0.74 2.20; H6 -1.37 2.20 1.91; H7 -1.02 0.08 0.85; H8 -2.94 0.42 2.36; W(s) -0.99 0.00 -1.28; Br(l) -2.41 4.88 2.19; Br(l) 3.72 -2.07 2.20; Br(l) -5.56 -1.36 2.24"}}, "notes": ["In RPBE the reactant lies above the free molecule at this structure, so barriers and rates from that state mean little there."], "doubts": ["Some of these results are doubtful; see the notes after them."], "notes_on_the_results": {"doubts": ["Si2H6*, with the layer, moves an atom of the slab by about 0.97 Å, so it doesn't simply lie on the face as that was cut.", "H*, with the layer, moves an atom of the slab by about 1.59 Å, so it doesn't simply lie on the face as that was cut.", "SiH3SiH2*, with the layer, moves an atom of the slab by about 1.19 Å, so it doesn't simply lie on the face as that was cut.", "In rev-vdW-DF2 2 of 3 starts of SiH3SiH2* didn't stay as they were. The lowest of those moved an atom of the surface by 1.8 Å, 0.16 eV below the given state, which may be short-lived.", "On a rigid slab the saddle has no imaginary mode, so its lowest one is left out of the rates.", "The top, with the layer, moves an atom of the slab by about 0.91 Å, so it doesn't simply lie on the face as that was cut."]}, "run_times": ["a search for a fragment's layers with the learned potential PET-MAD (100 atoms): 1,198 s on 16 vCPUs (AMD EPYC).", "anneals by molecular dynamics, and relaxations with a learned potential, and not DFT (92 atoms): 98 s on one shared H100.", "relaxations with a learned potential, and not DFT (92 atoms): 2 s on one shared H100.", "rev-vdW-DF2 relaxation of a slab in our DFT code, 5 runs (92 atoms): 66 to 135 s each on 16 vCPUs (AMD EPYC, Intel Xeon).", "rev-vdW-DF2 single point on a slab in our DFT code, with a search for lower electronic states, 4 runs (92 to 100 atoms): 29 to 335 s each on 16 vCPUs (AMD EPYC, Intel Xeon).", "a search for a fragment's poses with the learned potential PET-MAD (92 atoms): 310 s on 16 vCPUs (AMD EPYC).", "a search for a step's saddles with the learned potential PET-MAD, 2 runs (92 to 100 atoms): 1,399 to 2,161 s each on 16 vCPUs (AMD EPYC).", "a search for a fragment's poses among spectators with the learned potential PET-MAD (100 atoms): 704 s on 16 vCPUs (Intel Xeon).", "rev-vdW-DF2 search for a saddle and its ends in our DFT code, with the learned potential PET-MAD choosing the steps (100 atoms): 3,024 s on 16 vCPUs (Intel Xeon).", "r²SCAN+rVV10 single point on a slab in our DFT code, with a search for lower electronic states, 2 runs (92 to 100 atoms): 183 to 214 s each on 16 vCPUs (Intel Xeon).", "optB88-vdW single point on a slab in our DFT code, with a search for lower electronic states, 2 runs (92 to 100 atoms): 41 to 75 s each on 16 vCPUs (AMD EPYC, Intel Xeon).", "RPBE single point on a slab in our DFT code, with a search for lower electronic states, 2 runs (92 to 100 atoms): 48 to 49 s each on 16 vCPUs (Intel Xeon).", "rev-vdW-DF2 force constants of an adsorbate by finite differences in our DFT code, 2 runs (100 atoms): 358 to 683 s each on 16 vCPUs (AMD EPYC, Intel Xeon)."]}